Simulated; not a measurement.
{"material": "amorphous Al₀.₈Dy₀.₂O₁.₅ on GaN", "family": "amorphous insulators on GaN and silicon carbide", "design": {"channel": "GaN", "host": "Al", "guest": "Dy", "share": 0.2, "nitrogen": 0}, "what": "one periodic stack of amorphous Al₀.₈Dy₀.₂O₁.₅ and GaN(0001), with two interfaces", "formula": "Al40Dy10Ga120H18N120O84", "method": "Quenched from the melt with the learned potential PET-MAD, and partly relaxed in r²SCAN (our DFT code) with the channel's inner planes held. The barriers use this stack's line-up, HSE06 edges for the channel, and dielectric-dependent PBE0 edges for the vibrating glass. The channel is two mirrored halves, whose backs are capped with hydrogen and face each other across a gap.", "check_against_measurements": {"summary": "Barriers for holes were compared with 18 photoemission values from three groups, mostly of simple oxides on GaN. A change of insulator within one group's values was 0.63 eV off, against 1.03 eV for predicting no change, but among the metal oxides alone it was hardly better than predicting no change. Barriers for electrons failed the same check (1.6 eV off, no better than no change), and oxynitrides, the interface's own dipole and the other properties are unchecked.", "properties": {"barrier for holes": {"bar": "missed, with an error in a change of 0.63 eV, where 0.5 was allowed and predicting no change gives 1.03", "least_change_taken_as_resolved": "0.65 eV"}}, "failed": {"barrier for electrons": "an error in a change of 1.63 eV, against a bar of 0.50 and 1.60 for predicting no change"}}, "known_limit": "Against 12 measured cases on GaN and SiC, ten of this method's conduction edges were within about 0.8 eV, as often high as low. MgO's was about 3 eV too low, and that of an oxide of Al and Ti 1.5 eV too high. So a change in the barrier for electrons between insulators was no better than predicting none. Where our DFT code holds a lanthanide's 4f shell in the core, it uses pslibrary's PAW files with an added f projector. That projector was set by agreement with VASP, so a repeat in VASP isn't wholly independent.", "caveats": ["The learned potential treated Dy as Y. DFT has Dy with its 4f shell in the core, so the edges leave out any 4f levels.", "By our own rule, a cell is partly crystallised if its cations' strongest Bragg peak is over half a perfect crystal's. Glassy ones have 0.15 to 0.4 of it, and some lie between.", "The hybrid's gaps of these glasses can miss those of real films by about 2 eV either way. Silica's is 9.9 eV against a measured 8.9 (Afanas'ev and Stesmans, 2000), and MgO's barriers on GaN are 2.3 eV for holes and 0.1 for electrons, against a measured 1.2 and 2.8 (Supardan and colleagues, 2019)."], "against_photoemission": "This very pair wasn't compared. In the check's Al₂O₃ on GaN, the insulator's conduction edge over the channel's valence edge is 0.13 eV above the median of 3 series of measurements (whose values span 0.8 eV), and the barrier for holes is within 0.1 eV of the median of 2 series of measurements (whose values span 0.8 eV). This design may miss by another amount.", "quench_ps": 13.8, "partly_crystallised": false, "strongest_bragg_peak_of_the_cations": 0.225, "barriers_ev": {"electrons": 2.433, "holes": 1.232}, "r2scan_gap_at_one_k_point_ev": 2.085, "largest_force_left_ev_angstrom": 0.119, "structure_from_learned_potential": {"lattice_angstrom": [[9.567, 5.524, 0.0], [-9.567, 5.524, 0.0], [0.0, 0.0, 46.677]], "sites_fractional": [["Ga", 0.0015, 0.5014, 0.6014], ["Ga", 0.1662, 0.8375, 0.5984], ["Ga", 0.9945, 0.9998, 0.5997], ["Ga", 0.1699, 0.3359, 0.6007], ["Ga", 0.331, 0.6646, 0.5989], ["Ga", 0.3345, 0.1724, 0.6], ["Ga", 0.5079, 0.5055, 0.6015], ["Ga", 0.6652, 0.8391, 0.6019], ["Ga", 0.4959, 0.9972, 0.6013], ["Ga", 0.6688, 0.3377, 0.6027], ["Ga", 0.833, 0.6696, 0.5996], ["Ga", 0.8339, 0.1688, 0.603], ["N", 0.1644, 0.6677, 0.5873], ["N", 0.3345, 0.005, 0.5868], ["N", 0.1648, 0.1675, 0.5876], ["N", 0.3378, 0.5008, 0.5871], ["N", 0.4948, 0.833, 0.5864], ["N", 0.5036, 0.3353, 0.5873], ["N", 0.6698, 0.6752, 0.587], ["N", 0.8307, 0.0052, 0.5871], ["N", 0.6649, 0.1675, 0.5897], ["N", 0.835, 0.5014, 0.5877], ["N", 0.9985, 0.8346, 0.5859], ["N", 0.0015, 0.3348, 0.5878], ["Ga", 0.166, 0.6663, 0.5451], ["Ga", 0.3342, 0.001, 0.5451], ["Ga", 0.1663, 0.1667, 0.5454], ["Ga", 0.3344, 0.4999, 0.5453], ["Ga", 0.4998, 0.8336, 0.5451], ["Ga", 0.5011, 0.3338, 0.5455], ["Ga", 0.6669, 0.6682, 0.5455], ["Ga", 0.8323, 0.0007, 0.5456], ["Ga", 0.6666, 0.1669, 0.5465], ["Ga", 0.8335, 0.4999, 0.5456], ["Ga", 0.9993, 0.8333, 0.5447], ["Ga", 0.9999, 0.333, 0.5458], ["N", 0.0, 0.5, 0.5317], ["N", 0.1667, 0.8333, 0.5317], ["N", 0.0, 0.0, 0.5317], ["N", 0.1667, 0.3333, 0.5317], ["N", 0.3333, 0.6667, 0.5317], ["N", 0.3333, 0.1667, 0.5317], ["N", 0.5, 0.5, 0.5317], ["N", 0.6667, 0.8333, 0.5317], ["N", 0.5, 0.0, 0.5317], ["N", 0.6667, 0.3333, 0.5317], ["N", 0.8333, 0.6667, 0.5317], ["N", 0.8333, 0.1667, 0.5317], ["Ga", 0.0, 0.5, 0.4898], ["Ga", 0.1667, 0.8333, 0.4898], ["Ga", 0.0, 0.0, 0.4898], ["Ga", 0.1667, 0.3333, 0.4898], ["Ga", 0.3333, 0.6667, 0.4898], ["Ga", 0.3333, 0.1667, 0.4898], ["Ga", 0.5, 0.5, 0.4898], ["Ga", 0.6667, 0.8333, 0.4898], ["Ga", 0.5, 0.0, 0.4898], ["Ga", 0.6667, 0.3333, 0.4898], ["Ga", 0.8333, 0.6667, 0.4898], ["Ga", 0.8333, 0.1667, 0.4898], ["N", 0.1667, 0.6667, 0.4761], ["N", 0.3333, 1.0, 0.4761], ["N", 0.1667, 0.1667, 0.4761], ["N", 0.3333, 0.5, 0.4761], ["N", 0.5, 0.8333, 0.4761], ["N", 0.5, 0.3333, 0.4761], ["N", 0.6667, 0.6667, 0.4761], ["N", 0.8333, 1.0, 0.4761], ["N", 0.6667, 0.1667, 0.4761], ["N", 0.8333, 0.5, 0.4761], ["N", 0.0, 0.8333, 0.4761], ["N", 1.0, 0.3333, 0.4761], ["Ga", 0.1667, 0.6667, 0.4342], ["Ga", 0.3333, 1.0, 0.4342], ["Ga", 0.1667, 0.1667, 0.4342], ["Ga", 0.3333, 0.5, 0.4342], ["Ga", 0.5, 0.8333, 0.4342], ["Ga", 0.5, 0.3333, 0.4342], ["Ga", 0.6667, 0.6667, 0.4342], ["Ga", 0.8333, 1.0, 0.4342], ["Ga", 0.6667, 0.1667, 0.4342], ["Ga", 0.8333, 0.5, 0.4342], ["Ga", 0.0, 0.8333, 0.4342], ["Ga", 1.0, 0.3333, 0.4342], ["N", 0.0, 0.5, 0.4205], ["N", 0.1667, 0.8333, 0.4205], ["N", 0.0, 0.0, 0.4205], ["N", 0.1667, 0.3333, 0.4205], ["N", 0.3333, 0.6667, 0.4205], ["N", 0.3333, 0.1667, 0.4205], ["N", 0.5, 0.5, 0.4205], ["N", 0.6667, 0.8333, 0.4205], ["N", 0.5, 0.0, 0.4205], ["N", 0.6667, 0.3333, 0.4205], ["N", 0.8333, 0.6667, 0.4205], ["N", 0.8333, 0.1667, 0.4205], ["Ga", 0.0, 0.5, 0.3785], ["Ga", 0.1667, 0.8333, 0.3785], ["Ga", 0.0, 0.0, 0.3785], ["Ga", 0.1667, 0.3333, 0.3785], ["Ga", 0.3333, 0.6667, 0.3785], ["Ga", 0.3333, 0.1667, 0.3785], ["Ga", 0.5, 0.5, 0.3785], ["Ga", 0.6667, 0.8333, 0.3785], ["Ga", 0.5, 0.0, 0.3785], ["Ga", 0.6667, 0.3333, 0.3785], ["Ga", 0.8333, 0.6667, 0.3785], ["Ga", 0.8333, 0.1667, 0.3785], ["N", 0.1667, 0.6667, 0.3648], ["N", 0.3333, 1.0, 0.3648], ["N", 0.1667, 0.1667, 0.3648], ["N", 0.3333, 0.5, 0.3648], ["N", 0.5, 0.8333, 0.3648], ["N", 0.5, 0.3333, 0.3648], ["N", 0.6667, 0.6667, 0.3648], ["N", 0.8333, 1.0, 0.3648], ["N", 0.6667, 0.1667, 0.3648], ["N", 0.8333, 0.5, 0.3648], ["N", 0.0, 0.8333, 0.3648], ["N", 1.0, 0.3333, 0.3648], ["H", 0.3333, 1.0, 0.343], ["H", 0.1667, 0.1667, 0.343], ["H", 0.3333, 0.5, 0.343], ["H", 0.5, 0.8333, 0.343], ["H", 0.6667, 0.6667, 0.343], ["H", 0.6667, 0.1667, 0.343], ["H", 0.8333, 0.5, 0.343], ["H", 0.0, 0.8333, 0.343], ["H", 1.0, 0.3333, 0.343], ["Ga", 0.9987, 0.496, 0.9986], ["Ga", 0.1699, 0.8334, 0.0014], ["Ga", 0.9948, 0.9925, 0.999], ["Ga", 0.1682, 0.3323, 0.9994], ["Ga", 0.3348, 0.6628, 0.0017], ["Ga", 0.3359, 0.1651, 0.0009], ["Ga", 0.507, 0.4953, 0.9974], ["Ga", 0.6636, 0.8322, 0.0035], ["Ga", 0.4977, 0.9955, 0.9998], ["Ga", 0.6754, 0.3257, 0.9997], ["Ga", 0.8373, 0.6624, 0.003], ["Ga", 0.8367, 0.1641, 0.9974], ["N", 0.1661, 0.6631, 0.0131], ["N", 0.3353, 0.9988, 0.0144], ["N", 0.1641, 0.1621, 0.0121], ["N", 0.3405, 0.4971, 0.0133], ["N", 0.4957, 0.8302, 0.0149], ["N", 0.507, 0.3304, 0.0129], ["N", 0.6678, 0.6639, 0.0131], ["N", 0.8337, 0.9962, 0.0145], ["N", 0.6665, 0.1543, 0.0136], ["N", 0.8362, 0.4957, 0.0149], ["N", 0.0028, 0.8316, 0.0147], ["N", 0.0014, 0.3322, 0.0129], ["Ga", 0.1658, 0.6656, 0.0555], ["Ga", 0.3342, 0.0, 0.056], ["Ga", 0.1657, 0.1659, 0.055], ["Ga", 0.3348, 0.4993, 0.0553], ["Ga", 0.4991, 0.8336, 0.0564], ["Ga", 0.5018, 0.3336, 0.0551], ["Ga", 0.6661, 0.6655, 0.0556], ["Ga", 0.8343, 0.0007, 0.0557], ["Ga", 0.667, 0.1646, 0.0553], ["Ga", 0.834, 0.4987, 0.0561], ["Ga", 0.0006, 0.8339, 0.0561], ["Ga", 0.9997, 0.333, 0.0549], ["N", 0.0, 0.5, 0.0694], ["N", 0.1667, 0.8333, 0.0694], ["N", 0.0, 0.0, 0.0694], ["N", 0.1667, 0.3333, 0.0694], ["N", 0.3333, 0.6667, 0.0694], ["N", 0.3333, 0.1667, 0.0694], ["N", 0.5, 0.5, 0.0694], ["N", 0.6667, 0.8333, 0.0694], ["N", 0.5, 0.0, 0.0694], ["N", 0.6667, 0.3333, 0.0694], ["N", 0.8333, 0.6667, 0.0694], ["N", 0.8333, 0.1667, 0.0694], ["Ga", 0.0, 0.5, 0.1113], ["Ga", 0.1667, 0.8333, 0.1113], ["Ga", 0.0, 0.0, 0.1113], ["Ga", 0.1667, 0.3333, 0.1113], ["Ga", 0.3333, 0.6667, 0.1113], ["Ga", 0.3333, 0.1667, 0.1113], ["Ga", 0.5, 0.5, 0.1113], ["Ga", 0.6667, 0.8333, 0.1113], ["Ga", 0.5, 0.0, 0.1113], ["Ga", 0.6667, 0.3333, 0.1113], ["Ga", 0.8333, 0.6667, 0.1113], ["Ga", 0.8333, 0.1667, 0.1113], ["N", 0.1667, 0.6667, 0.125], ["N", 0.3333, 1.0, 0.125], ["N", 0.1667, 0.1667, 0.125], ["N", 0.3333, 0.5, 0.125], ["N", 0.5, 0.8333, 0.125], ["N", 0.5, 0.3333, 0.125], ["N", 0.6667, 0.6667, 0.125], ["N", 0.8333, 1.0, 0.125], ["N", 0.6667, 0.1667, 0.125], ["N", 0.8333, 0.5, 0.125], ["N", 0.0, 0.8333, 0.125], ["N", 1.0, 0.3333, 0.125], ["Ga", 0.1667, 0.6667, 0.1669], ["Ga", 0.3333, 1.0, 0.1669], ["Ga", 0.1667, 0.1667, 0.1669], ["Ga", 0.3333, 0.5, 0.1669], ["Ga", 0.5, 0.8333, 0.1669], ["Ga", 0.5, 0.3333, 0.1669], ["Ga", 0.6667, 0.6667, 0.1669], ["Ga", 0.8333, 1.0, 0.1669], ["Ga", 0.6667, 0.1667, 0.1669], ["Ga", 0.8333, 0.5, 0.1669], ["Ga", 0.0, 0.8333, 0.1669], ["Ga", 1.0, 0.3333, 0.1669], ["N", 0.0, 0.5, 0.1806], ["N", 0.1667, 0.8333, 0.1806], ["N", 0.0, 0.0, 0.1806], ["N", 0.1667, 0.3333, 0.1806], ["N", 0.3333, 0.6667, 0.1806], ["N", 0.3333, 0.1667, 0.1806], ["N", 0.5, 0.5, 0.1806], ["N", 0.6667, 0.8333, 0.1806], ["N", 0.5, 0.0, 0.1806], ["N", 0.6667, 0.3333, 0.1806], ["N", 0.8333, 0.6667, 0.1806], ["N", 0.8333, 0.1667, 0.1806], ["Ga", 0.0, 0.5, 0.2226], ["Ga", 0.1667, 0.8333, 0.2226], ["Ga", 0.0, 0.0, 0.2226], ["Ga", 0.1667, 0.3333, 0.2226], ["Ga", 0.3333, 0.6667, 0.2226], ["Ga", 0.3333, 0.1667, 0.2226], ["Ga", 0.5, 0.5, 0.2226], ["Ga", 0.6667, 0.8333, 0.2226], ["Ga", 0.5, 0.0, 0.2226], ["Ga", 0.6667, 0.3333, 0.2226], ["Ga", 0.8333, 0.6667, 0.2226], ["Ga", 0.8333, 0.1667, 0.2226], ["N", 0.1667, 0.6667, 0.2363], ["N", 0.3333, 1.0, 0.2363], ["N", 0.1667, 0.1667, 0.2363], ["N", 0.3333, 0.5, 0.2363], ["N", 0.5, 0.8333, 0.2363], ["N", 0.5, 0.3333, 0.2363], ["N", 0.6667, 0.6667, 0.2363], ["N", 0.8333, 1.0, 0.2363], ["N", 0.6667, 0.1667, 0.2363], ["N", 0.8333, 0.5, 0.2363], ["N", 0.0, 0.8333, 0.2363], ["N", 1.0, 0.3333, 0.2363], ["H", 0.3333, 1.0, 0.2581], ["H", 0.1667, 0.1667, 0.2581], ["H", 0.3333, 0.5, 0.2581], ["H", 0.5, 0.8333, 0.2581], ["H", 0.6667, 0.6667, 0.2581], ["H", 0.6667, 0.1667, 0.2581], ["H", 0.8333, 0.5, 0.2581], ["H", 0.0, 0.8333, 0.2581], ["H", 1.0, 0.3333, 0.2581], ["Dy", 0.3954, 0.5549, 0.7128], ["O", 0.0977, 0.1868, 0.9126], ["Al", 0.3646, 0.2989, 0.8608], ["O", 0.7109, 0.7034, 0.7793], ["Dy", 0.6662, 0.4179, 0.8754], ["Al", 0.9924, 0.8351, 0.6515], ["O", 0.9533, 0.2056, 0.7207], ["O", 0.8464, 0.1946, 0.6429], ["O", 0.3679, 0.2418, 0.7879], ["O", 0.5527, 0.5029, 0.6382], ["O", 0.7168, 0.1833, 0.7552], ["O", 0.7521, 0.4638, 0.9194], ["O", 0.0063, 0.9804, 0.7295], ["Al", 0.1486, 0.0337, 0.7045], ["O", 0.5861, 0.236, 0.7136], ["O", 0.0196, 0.4641, 0.7509], ["Al", 0.2087, 0.595, 0.8808], ["O", 0.5823, 0.7534, 0.7358], ["O", 0.7825, 0.5228, 0.7482], ["Al", 0.2056, 0.8523, 0.759], ["O", 0.2213, 0.7181, 0.7786], ["Al", 0.0005, 0.7955, 0.9464], ["O", 0.1993, 0.1411, 0.8587], ["Al", 0.6634, 0.0801, 0.785], ["O", 0.3643, 0.9634, 0.7438], ["Al", 0.9671, 0.7675, 0.8781], ["O", 0.4394, 0.9578, 0.641], ["O", 0.8581, 0.3436, 0.6959], ["Dy", 0.712, 0.8104, 0.8851], ["O", 0.5299, 0.8235, 0.9099], ["O", 0.4561, 0.9622, 0.9587], ["O", 0.7352, 0.7308, 0.926], ["Dy", 0.3205, 0.3002, 0.9314], ["O", 0.3403, 0.6719, 0.961], ["O", 0.1263, 0.1957, 0.7658], ["O", 0.9424, 0.1716, 0.8647], ["O", 0.52, 0.9904, 0.8631], ["O", 0.455, 0.3708, 0.8932], ["O", 0.2956, 0.4415, 0.7511], ["O", 0.1641, 0.4834, 0.6936], ["O", 0.3886, 0.4002, 0.6868], ["O", 0.2951, 0.1644, 0.7284], ["O", 0.7148, 0.5376, 0.6932], ["Al", 0.4522, 0.6036, 0.836], ["Al", 0.704, 0.5699, 0.9409], ["O", 0.6424, 0.8527, 0.9642], ["O", 0.8067, 0.9955, 0.7654], ["Al", 0.2761, 0.2761, 0.6631], ["O", 0.4649, 0.7617, 0.6879], ["O", 0.1575, 0.8682, 0.6375], ["Al", 0.7977, 0.9029, 0.9446], ["O", 0.5371, 0.4817, 0.9579], ["Dy", 0.8922, 0.0602, 0.6746], ["Al", 0.8577, 0.4042, 0.9384], ["Al", 0.1797, 0.5003, 0.6561], ["O", 0.2222, 0.5109, 0.9108], ["Al", 0.7281, 0.1891, 0.7186], ["Dy", 0.2963, 0.9737, 0.8663], ["O", 0.1698, 0.861, 0.9615], ["Al", 0.8527, 0.346, 0.6576], ["O", 0.0683, 0.8113, 0.8462], ["Al", 0.1929, 0.5175, 0.9461], ["O", 0.641, 0.4472, 0.8052], ["O", 0.2661, 0.7788, 0.8874], ["O", 0.8171, 0.0032, 0.9141], ["O", 0.3061, 0.0222, 0.6894], ["Al", 0.377, 0.7821, 0.7994], ["Al", 0.3253, 0.0038, 0.9447], ["Dy", 0.8311, 0.7442, 0.8213], ["Al", 0.4692, 0.8154, 0.6531], ["O", 0.0174, 0.4813, 0.6422], ["O", 0.0635, 0.2688, 0.8128], ["Al", 0.439, 0.8255, 0.8796], ["O", 0.3699, 0.6214, 0.8051], ["O", 0.0152, 0.7558, 0.912], ["Al", 0.0177, 0.3875, 0.717], ["Al", 0.6266, 0.8613, 0.7053], ["O", 0.567, 0.1457, 0.8068], ["Al", 0.6432, 0.4148, 0.7211], ["O", 0.6329, 0.8665, 0.6385], ["O", 0.9023, 0.3048, 0.9137], ["O", 0.4737, 0.2325, 0.8472], ["O", 0.1567, 0.9183, 0.7899], ["O", 0.6333, 0.7266, 0.8407], ["Dy", 0.169, 0.4473, 0.7849], ["Al", 0.3146, 0.0059, 0.6531], ["Dy", 0.8696, 0.7572, 0.7191], ["O", 0.9399, 0.9143, 0.8779], ["Al", 0.3183, 0.2903, 0.7545], ["O", 0.5229, 0.4278, 0.7451], ["O", 0.03, 0.8569, 0.6872], ["Al", 0.6965, 0.5222, 0.656], ["O", 0.7522, 0.1005, 0.8193], ["O", 0.0454, 0.7395, 0.7413], ["O", 0.0276, 0.5017, 0.9575], ["O", 0.34, 0.156, 0.9616], ["O", 0.6857, 0.0386, 0.699], ["O", 0.3818, 0.6594, 0.8637], ["Al", 0.6595, 0.8285, 0.7687], ["Al", 0.6514, 0.5235, 0.7725], ["Al", 0.9671, 0.0965, 0.7472], ["O", 0.7715, 0.8526, 0.6924], ["O", 0.7522, 0.2814, 0.862], ["O", 0.9308, 0.977, 0.8202], ["O", 0.9624, 0.6383, 0.7983], ["O", 0.1258, 0.1433, 0.68], ["O", 0.1986, 0.3591, 0.6407], ["Al", 0.5116, 0.271, 0.809], ["O", 0.3306, 0.1689, 0.6402], ["Al", 0.9161, 0.1267, 0.8269], ["O", 0.3037, 0.8364, 0.8267], ["Al", 0.4878, 0.825, 0.946], ["Dy", 0.1513, 0.1053, 0.8051], ["Al", 0.9618, 0.5837, 0.7619], ["Al", 0.9392, 0.1731, 0.927], ["Al", 0.6358, 0.1306, 0.8413], ["O", 0.7973, 0.6402, 0.8662], ["O", 0.5501, 0.8888, 0.7856], ["O", 0.857, 0.6435, 0.9636], ["O", 0.0496, 0.4868, 0.8645], ["Al", 0.9227, 0.3212, 0.8746], ["O", 0.3177, 0.657, 0.6395], ["O", 0.7489, 0.3095, 0.966], ["Al", 0.0435, 0.0969, 0.8795], ["O", 0.9524, 0.9202, 0.9605], ["O", 0.895, 0.1311, 0.9629], ["O", 0.2031, 0.3732, 0.9607], ["Al", 0.4092, 0.0994, 0.7207], ["O", 0.3892, 0.427, 0.8376], ["O", 0.956, 0.9621, 0.6378], ["O", 0.72, 0.376, 0.643], ["O", 0.8518, 0.6699, 0.6402], ["Al", 0.1297, 0.7734, 0.8127], ["O", 0.3203, 0.0505, 0.9096]]}, "structure_after_r2scan": {"lattice_angstrom": [[9.567, 5.524, 0.0], [-9.567, 5.524, 0.0], [0.0, 0.0, 46.677]], "sites_fractional": [["Ga", 0.0005, 0.5021, 0.6015], ["Ga", 0.1653, 0.8386, 0.5989], ["Ga", 0.9932, 0.0005, 0.6003], ["Ga", 0.169, 0.337, 0.601], ["Ga", 0.3305, 0.6658, 0.5991], ["Ga", 0.3339, 0.1737, 0.6002], ["Ga", 0.5073, 0.5066, 0.6015], ["Ga", 0.6638, 0.8398, 0.6022], ["Ga", 0.4951, 0.9984, 0.6015], ["Ga", 0.668, 0.3387, 0.6029], ["Ga", 0.8325, 0.6703, 0.5998], ["Ga", 0.8332, 0.1695, 0.6036], ["N", 0.1635, 0.6689, 0.5874], ["N", 0.3335, 0.0059, 0.5869], ["N", 0.1639, 0.1684, 0.5878], ["N", 0.3371, 0.5019, 0.5872], ["N", 0.4937, 0.8342, 0.5864], ["N", 0.5031, 0.3361, 0.5873], ["N", 0.6696, 0.6764, 0.5871], ["N", 0.8297, 0.006, 0.5873], ["N", 0.6645, 0.1685, 0.5898], ["N", 0.8344, 0.5021, 0.5877], ["N", 0.9979, 0.8358, 0.5861], ["N", 0.0008, 0.3356, 0.5879], ["Ga", 0.1658, 0.6665, 0.5453], ["Ga", 0.3341, 0.0012, 0.5453], ["Ga", 0.1661, 0.1668, 0.5456], ["Ga", 0.3344, 0.5, 0.5454], ["Ga", 0.4997, 0.8337, 0.5452], ["Ga", 0.5011, 0.3339, 0.5457], ["Ga", 0.667, 0.6685, 0.5456], ["Ga", 0.8322, 0.0009, 0.5458], ["Ga", 0.6666, 0.167, 0.5466], ["Ga", 0.8335, 0.5001, 0.5457], ["Ga", 0.9992, 0.8335, 0.5449], ["Ga", 0.9998, 0.333, 0.546], ["N", 0.0, 0.5, 0.5317], ["N", 0.1667, 0.8333, 0.5317], ["N", 0.0, 0.0, 0.5317], ["N", 0.1667, 0.3333, 0.5317], ["N", 0.3333, 0.6667, 0.5317], ["N", 0.3333, 0.1667, 0.5317], ["N", 0.5, 0.5, 0.5317], ["N", 0.6667, 0.8333, 0.5317], ["N", 0.5, 0.0, 0.5317], ["N", 0.6667, 0.3333, 0.5317], ["N", 0.8333, 0.6667, 0.5317], ["N", 0.8333, 0.1667, 0.5317], ["Ga", 0.0, 0.5, 0.4898], ["Ga", 0.1667, 0.8333, 0.4898], ["Ga", 0.0, 0.0, 0.4898], ["Ga", 0.1667, 0.3333, 0.4898], ["Ga", 0.3333, 0.6667, 0.4898], ["Ga", 0.3333, 0.1667, 0.4898], ["Ga", 0.5, 0.5, 0.4898], ["Ga", 0.6667, 0.8333, 0.4898], ["Ga", 0.5, 0.0, 0.4898], ["Ga", 0.6667, 0.3333, 0.4898], ["Ga", 0.8333, 0.6667, 0.4898], ["Ga", 0.8333, 0.1667, 0.4898], ["N", 0.1667, 0.6667, 0.4761], ["N", 0.3333, 1.0, 0.4761], ["N", 0.1667, 0.1667, 0.4761], ["N", 0.3333, 0.5, 0.4761], ["N", 0.5, 0.8333, 0.4761], ["N", 0.5, 0.3333, 0.4761], ["N", 0.6667, 0.6667, 0.4761], ["N", 0.8333, 1.0, 0.4761], ["N", 0.6667, 0.1667, 0.4761], ["N", 0.8333, 0.5, 0.4761], ["N", 0.0, 0.8333, 0.4761], ["N", 1.0, 0.3333, 0.4761], ["Ga", 0.1667, 0.6667, 0.4342], ["Ga", 0.3333, 1.0, 0.4342], ["Ga", 0.1667, 0.1667, 0.4342], ["Ga", 0.3333, 0.5, 0.4342], ["Ga", 0.5, 0.8333, 0.4342], ["Ga", 0.5, 0.3333, 0.4342], ["Ga", 0.6667, 0.6667, 0.4342], ["Ga", 0.8333, 1.0, 0.4342], ["Ga", 0.6667, 0.1667, 0.4342], ["Ga", 0.8333, 0.5, 0.4342], ["Ga", 0.0, 0.8333, 0.4342], ["Ga", 1.0, 0.3333, 0.4342], ["N", 0.0, 0.5, 0.4205], ["N", 0.1667, 0.8333, 0.4205], ["N", 0.0, 0.0, 0.4205], ["N", 0.1667, 0.3333, 0.4205], ["N", 0.3333, 0.6667, 0.4205], ["N", 0.3333, 0.1667, 0.4205], ["N", 0.5, 0.5, 0.4205], ["N", 0.6667, 0.8333, 0.4205], ["N", 0.5, 0.0, 0.4205], ["N", 0.6667, 0.3333, 0.4205], ["N", 0.8333, 0.6667, 0.4205], ["N", 0.8333, 0.1667, 0.4205], ["Ga", 0.0, 0.5, 0.3785], ["Ga", 0.1667, 0.8333, 0.3785], ["Ga", 0.0, 0.0, 0.3785], ["Ga", 0.1667, 0.3333, 0.3785], ["Ga", 0.3333, 0.6667, 0.3785], ["Ga", 0.3333, 0.1667, 0.3785], ["Ga", 0.5, 0.5, 0.3785], ["Ga", 0.6667, 0.8333, 0.3785], ["Ga", 0.5, 0.0, 0.3785], ["Ga", 0.6667, 0.3333, 0.3785], ["Ga", 0.8333, 0.6667, 0.3785], ["Ga", 0.8333, 0.1667, 0.3785], ["N", 0.1667, 0.6667, 0.3648], ["N", 0.3333, 1.0, 0.3648], ["N", 0.1667, 0.1667, 0.3648], ["N", 0.3333, 0.5, 0.3648], ["N", 0.5, 0.8333, 0.3648], ["N", 0.5, 0.3333, 0.3648], ["N", 0.6667, 0.6667, 0.3648], ["N", 0.8333, 1.0, 0.3648], ["N", 0.6667, 0.1667, 0.3648], ["N", 0.8333, 0.5, 0.3648], ["N", 0.0, 0.8333, 0.3648], ["N", 1.0, 0.3333, 0.3648], ["H", 0.3333, 1.0, 0.343], ["H", 0.1667, 0.1667, 0.343], ["H", 0.3333, 0.5, 0.343], ["H", 0.5, 0.8333, 0.343], ["H", 0.6667, 0.6667, 0.343], ["H", 0.6667, 0.1667, 0.343], ["H", 0.8333, 0.5, 0.343], ["H", 0.0, 0.8333, 0.343], ["H", 1.0, 0.3333, 0.343], ["Ga", 0.9981, 0.4963, 0.9984], ["Ga", 0.1691, 0.834, 0.0013], ["Ga", 0.9929, 0.9929, 0.9987], ["Ga", 0.1673, 0.3326, 0.9989], ["Ga", 0.3344, 0.6632, 0.0014], ["Ga", 0.3351, 0.1655, 0.0012], ["Ga", 0.5059, 0.4951, 0.9972], ["Ga", 0.6627, 0.8327, 0.0032], ["Ga", 0.4972, 0.9964, 0.9995], ["Ga", 0.6739, 0.3266, 0.9996], ["Ga", 0.8364, 0.6625, 0.0027], ["Ga", 0.8377, 0.1654, 0.9979], ["N", 0.1658, 0.6639, 0.013], ["N", 0.3348, 0.9989, 0.0145], ["N", 0.1629, 0.1623, 0.0121], ["N", 0.3401, 0.4978, 0.0132], ["N", 0.4953, 0.8312, 0.0148], ["N", 0.5061, 0.3309, 0.0132], ["N", 0.6673, 0.6645, 0.013], ["N", 0.8326, 0.9962, 0.0145], ["N", 0.6663, 0.1557, 0.0135], ["N", 0.8359, 0.4963, 0.0148], ["N", 0.002, 0.8323, 0.0145], ["N", 0.0023, 0.3341, 0.0132], ["Ga", 0.1657, 0.6657, 0.0553], ["Ga", 0.3341, 0.0, 0.056], ["Ga", 0.1653, 0.166, 0.0548], ["Ga", 0.3347, 0.4993, 0.0551], ["Ga", 0.499, 0.8337, 0.0562], ["Ga", 0.5017, 0.3338, 0.0551], ["Ga", 0.666, 0.6655, 0.0554], ["Ga", 0.8342, 0.0006, 0.0557], ["Ga", 0.6669, 0.1647, 0.0551], ["Ga", 0.834, 0.4988, 0.0559], ["Ga", 0.0004, 0.834, 0.0559], ["Ga", 0.0001, 0.3335, 0.0549], ["N", 0.0, 0.5, 0.0694], ["N", 0.1667, 0.8333, 0.0694], ["N", 0.0, 0.0, 0.0694], ["N", 0.1667, 0.3333, 0.0694], ["N", 0.3333, 0.6667, 0.0694], ["N", 0.3333, 0.1667, 0.0694], ["N", 0.5, 0.5, 0.0694], ["N", 0.6667, 0.8333, 0.0694], ["N", 0.5, 0.0, 0.0694], ["N", 0.6667, 0.3333, 0.0694], ["N", 0.8333, 0.6667, 0.0694], ["N", 0.8333, 0.1667, 0.0694], ["Ga", 0.0, 0.5, 0.1113], ["Ga", 0.1667, 0.8333, 0.1113], ["Ga", 0.0, 0.0, 0.1113], ["Ga", 0.1667, 0.3333, 0.1113], ["Ga", 0.3333, 0.6667, 0.1113], ["Ga", 0.3333, 0.1667, 0.1113], ["Ga", 0.5, 0.5, 0.1113], ["Ga", 0.6667, 0.8333, 0.1113], ["Ga", 0.5, 0.0, 0.1113], ["Ga", 0.6667, 0.3333, 0.1113], ["Ga", 0.8333, 0.6667, 0.1113], ["Ga", 0.8333, 0.1667, 0.1113], ["N", 0.1667, 0.6667, 0.125], ["N", 0.3333, 1.0, 0.125], ["N", 0.1667, 0.1667, 0.125], ["N", 0.3333, 0.5, 0.125], ["N", 0.5, 0.8333, 0.125], ["N", 0.5, 0.3333, 0.125], ["N", 0.6667, 0.6667, 0.125], ["N", 0.8333, 1.0, 0.125], ["N", 0.6667, 0.1667, 0.125], ["N", 0.8333, 0.5, 0.125], ["N", 0.0, 0.8333, 0.125], ["N", 1.0, 0.3333, 0.125], ["Ga", 0.1667, 0.6667, 0.1669], ["Ga", 0.3333, 1.0, 0.1669], ["Ga", 0.1667, 0.1667, 0.1669], ["Ga", 0.3333, 0.5, 0.1669], ["Ga", 0.5, 0.8333, 0.1669], ["Ga", 0.5, 0.3333, 0.1669], ["Ga", 0.6667, 0.6667, 0.1669], ["Ga", 0.8333, 1.0, 0.1669], ["Ga", 0.6667, 0.1667, 0.1669], ["Ga", 0.8333, 0.5, 0.1669], ["Ga", 0.0, 0.8333, 0.1669], ["Ga", 1.0, 0.3333, 0.1669], ["N", 0.0, 0.5, 0.1806], ["N", 0.1667, 0.8333, 0.1806], ["N", 0.0, 0.0, 0.1806], ["N", 0.1667, 0.3333, 0.1806], ["N", 0.3333, 0.6667, 0.1806], ["N", 0.3333, 0.1667, 0.1806], ["N", 0.5, 0.5, 0.1806], ["N", 0.6667, 0.8333, 0.1806], ["N", 0.5, 0.0, 0.1806], ["N", 0.6667, 0.3333, 0.1806], ["N", 0.8333, 0.6667, 0.1806], ["N", 0.8333, 0.1667, 0.1806], ["Ga", 0.0, 0.5, 0.2226], ["Ga", 0.1667, 0.8333, 0.2226], ["Ga", 0.0, 0.0, 0.2226], ["Ga", 0.1667, 0.3333, 0.2226], ["Ga", 0.3333, 0.6667, 0.2226], ["Ga", 0.3333, 0.1667, 0.2226], ["Ga", 0.5, 0.5, 0.2226], ["Ga", 0.6667, 0.8333, 0.2226], ["Ga", 0.5, 0.0, 0.2226], ["Ga", 0.6667, 0.3333, 0.2226], ["Ga", 0.8333, 0.6667, 0.2226], ["Ga", 0.8333, 0.1667, 0.2226], ["N", 0.1667, 0.6667, 0.2363], ["N", 0.3333, 1.0, 0.2363], ["N", 0.1667, 0.1667, 0.2363], ["N", 0.3333, 0.5, 0.2363], ["N", 0.5, 0.8333, 0.2363], ["N", 0.5, 0.3333, 0.2363], ["N", 0.6667, 0.6667, 0.2363], ["N", 0.8333, 1.0, 0.2363], ["N", 0.6667, 0.1667, 0.2363], ["N", 0.8333, 0.5, 0.2363], ["N", 0.0, 0.8333, 0.2363], ["N", 1.0, 0.3333, 0.2363], ["H", 0.3333, 1.0, 0.2581], ["H", 0.1667, 0.1667, 0.2581], ["H", 0.3333, 0.5, 0.2581], ["H", 0.5, 0.8333, 0.2581], ["H", 0.6667, 0.6667, 0.2581], ["H", 0.6667, 0.1667, 0.2581], ["H", 0.8333, 0.5, 0.2581], ["H", 0.0, 0.8333, 0.2581], ["H", 1.0, 0.3333, 0.2581], ["Dy", 0.3929, 0.5591, 0.713], ["O", 0.0928, 0.1853, 0.9128], ["Al", 0.3609, 0.3042, 0.8606], ["O", 0.7083, 0.7113, 0.7788], ["Dy", 0.6641, 0.4215, 0.8749], ["Al", 0.9896, 0.8373, 0.652], ["O", 0.9554, 0.2145, 0.7209], ["O", 0.8454, 0.1962, 0.6434], ["O", 0.3653, 0.2489, 0.7878], ["O", 0.5521, 0.5052, 0.6381], ["O", 0.7179, 0.1942, 0.7556], ["O", 0.7528, 0.4648, 0.9186], ["O", 0.9981, 0.9875, 0.7286], ["Al", 0.1442, 0.0375, 0.7047], ["O", 0.5812, 0.2416, 0.7141], ["O", 0.018, 0.4736, 0.7508], ["Al", 0.2046, 0.6003, 0.8807], ["O", 0.5776, 0.7586, 0.7359], ["O", 0.7785, 0.5291, 0.7482], ["Al", 0.2014, 0.8613, 0.7595], ["O", 0.2135, 0.7265, 0.7795], ["Al", 0.9985, 0.7962, 0.9462], ["O", 0.1962, 0.1446, 0.859], ["Al", 0.6621, 0.0861, 0.7848], ["O", 0.3615, 0.9696, 0.7444], ["Al", 0.9621, 0.7712, 0.8779], ["O", 0.4371, 0.9609, 0.6411], ["O", 0.8552, 0.3489, 0.6961], ["Dy", 0.706, 0.8093, 0.8843], ["O", 0.5273, 0.8263, 0.9095], ["O", 0.4537, 0.9625, 0.9586], ["O", 0.7274, 0.7246, 0.9252], ["Dy", 0.3169, 0.2922, 0.9306], ["O", 0.3391, 0.673, 0.9609], ["O", 0.1219, 0.199, 0.7663], ["O", 0.9385, 0.1738, 0.8648], ["O", 0.5148, 0.9981, 0.8637], ["O", 0.4528, 0.3739, 0.893], ["O", 0.2886, 0.4444, 0.7507], ["O", 0.1626, 0.4889, 0.6937], ["O", 0.388, 0.4049, 0.6868], ["O", 0.2886, 0.1665, 0.7287], ["O", 0.7141, 0.5429, 0.6932], ["Al", 0.4447, 0.6073, 0.8356], ["Al", 0.702, 0.5663, 0.9405], ["O", 0.6401, 0.8517, 0.964], ["O", 0.801, 0.0039, 0.7656], ["Al", 0.2759, 0.2803, 0.6633], ["O", 0.4595, 0.7676, 0.6882], ["O", 0.1554, 0.8725, 0.6378], ["Al", 0.7901, 0.8918, 0.9435], ["O", 0.5373, 0.479, 0.9582], ["Dy", 0.8924, 0.0641, 0.676], ["Al", 0.8554, 0.4029, 0.938], ["Al", 0.178, 0.5035, 0.6563], ["O", 0.2199, 0.5156, 0.9103], ["Al", 0.7232, 0.1959, 0.719], ["Dy", 0.2913, 0.9785, 0.8661], ["O", 0.1674, 0.8619, 0.9614], ["Al", 0.851, 0.3478, 0.6579], ["O", 0.0659, 0.8166, 0.8465], ["Al", 0.1927, 0.517, 0.9457], ["O", 0.6367, 0.4552, 0.8051], ["O", 0.2633, 0.7848, 0.8879], ["O", 0.8117, 0.0011, 0.9148], ["O", 0.3021, 0.0253, 0.6898], ["Al", 0.3719, 0.7883, 0.7995], ["Al", 0.323, 0.0045, 0.9445], ["Dy", 0.8268, 0.7482, 0.8208], ["Al", 0.4655, 0.8178, 0.6532], ["O", 0.0153, 0.4825, 0.6422], ["O", 0.0561, 0.2716, 0.8129], ["Al", 0.4356, 0.8316, 0.8795], ["O", 0.3629, 0.6262, 0.8046], ["O", 0.0119, 0.7599, 0.9116], ["Al", 0.0158, 0.3947, 0.7171], ["Al", 0.6216, 0.8665, 0.7054], ["O", 0.5667, 0.1542, 0.8067], ["Al", 0.6393, 0.4213, 0.7211], ["O", 0.6277, 0.8665, 0.6385], ["O", 0.8983, 0.303, 0.9135], ["O", 0.4702, 0.2396, 0.8466], ["O", 0.1531, 0.9271, 0.7904], ["O", 0.6268, 0.727, 0.8401], ["Dy", 0.1626, 0.45, 0.785], ["Al", 0.3127, 0.0092, 0.6536], ["Dy", 0.8639, 0.7617, 0.7194], ["O", 0.934, 0.9167, 0.8778], ["Al", 0.3121, 0.2938, 0.7546], ["O", 0.519, 0.4362, 0.7447], ["O", 0.0257, 0.8596, 0.6877], ["Al", 0.6954, 0.5242, 0.6561], ["O", 0.7452, 0.1003, 0.8197], ["O", 0.0408, 0.7492, 0.7419], ["O", 0.026, 0.4993, 0.9575], ["O", 0.3391, 0.1551, 0.9622], ["O", 0.684, 0.0448, 0.7], ["O", 0.377, 0.6662, 0.8632], ["Al", 0.655, 0.8354, 0.7686], ["Al", 0.6476, 0.5311, 0.7722], ["Al", 0.9627, 0.1034, 0.7475], ["O", 0.7648, 0.8555, 0.6924], ["O", 0.7489, 0.2847, 0.8619], ["O", 0.9273, 0.9804, 0.8203], ["O", 0.956, 0.646, 0.7985], ["O", 0.1253, 0.1473, 0.6798], ["O", 0.1977, 0.3628, 0.6409], ["Al", 0.5095, 0.2781, 0.8085], ["O", 0.3304, 0.1727, 0.6405], ["Al", 0.9101, 0.1285, 0.8269], ["O", 0.3007, 0.8436, 0.827], ["Al", 0.4859, 0.8259, 0.9455], ["Dy", 0.149, 0.1135, 0.806], ["Al", 0.9583, 0.5919, 0.7621], ["Al", 0.934, 0.1709, 0.9273], ["Al", 0.6314, 0.1353, 0.8411], ["O", 0.7921, 0.6447, 0.8661], ["O", 0.5447, 0.8945, 0.7854], ["O", 0.8554, 0.6447, 0.9633], ["O", 0.0445, 0.4905, 0.865], ["Al", 0.919, 0.3233, 0.8746], ["O", 0.315, 0.6594, 0.6395], ["O", 0.7427, 0.3138, 0.9654], ["Al", 0.0395, 0.0993, 0.8793], ["O", 0.946, 0.9177, 0.9604], ["O", 0.9014, 0.144, 0.9636], ["O", 0.208, 0.3758, 0.9604], ["Al", 0.4043, 0.1039, 0.721], ["O", 0.3765, 0.43, 0.8379], ["O", 0.9523, 0.9636, 0.6383], ["O", 0.7184, 0.3773, 0.6431], ["O", 0.8511, 0.6716, 0.6402], ["Al", 0.1263, 0.7804, 0.8127], ["O", 0.3146, 0.0578, 0.9101]]}, "definitions": "The barrier for holes is the channel's valence edge less the insulator's, and that for electrons is the insulator's conduction edge less the channel's. By our own rule, the glass's valence edge passes over one filled level for every 20 anions, which in oxides usually puts it 0.2 to 0.7 eV under the highest, and with nitrogen can put it further. Its conduction edge passes over up to as many empty levels that are spread over fewer than ten atoms.", "run_times": ["r²SCAN and HSE06 on the channel's crystal in our DFT code (4 atoms): 11 s on 16 vCPUs (Intel Xeon).", "melt, quench and vibrations of the glass with PET-MAD, 6 runs (115 atoms): 1,027 to 2,901 s each on 4 vCPUs (AMD EPYC, Intel Xeon).", "r²SCAN relaxation of the glass in our DFT code, 6 runs (115 atoms): 144 to 357 s each on 16 vCPUs (AMD EPYC, Intel Xeon).", "levels of the glass in our DFT code, once with HSE06 and twice with dielectric-dependent PBE0, 6 runs (115 atoms): 161 to 325 s each on 16 vCPUs (AMD EPYC, Intel Xeon).", "melt and quench of the insulator on the channel with PET-MAD, 10 runs (302 atoms): 867 to 1,705 s each on 16 vCPUs (AMD EPYC, Intel Xeon).", "r²SCAN relaxation of the stack in our DFT code, 10 runs (392 atoms): 361 to 684 s each on 16 vCPUs (AMD EPYC, Intel Xeon)."]}